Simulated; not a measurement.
{"formula": "LaBiCu2O2S2", "space_group": "P4mm", "property": "electric field gradients and quadrupole couplings", "method": {"name": "r²SCAN", "program": "dft", "known_error": "In our tests on 74 crystals, 83 quadrupole couplings of various elements lay typically 10% from the measured ones, and within 25% four times in five, though small ones can be far off."}, "notes": ["The gradients are for atoms at rest. Vzz is the tensor's principal value of largest size. A coupling is the size of eQVzz/h, for the isotope's tabulated quadrupole moment Q (Stone, IAEA, INDC(NDS)-0833, 2021, and for Bi arXiv:2503.19488). A site's number counts its element's sites in the structure's order. The gradients are calculated with harder PAW data than usual, which can change the gradients at elements other than Bi by about a tenth.", "Spin–orbit coupling is left out, which can move the gradients at and beside Bi. In our tests it moved some heavy elements' by next to nothing, and Bi's in Bi₂Se₃ by over half.", "The remaining notes are on the crystal's structure and ground state.", "r²SCAN binds monovalent Cu in oxides too weakly against divalent Cu and the metal, by about 0.1 eV for each Cu atom in our test against measurement. So it makes Cu₂O unstable against CuO and Cu, though the real one is stable.", "The ground state's two gaps alone don't show whether spin–orbit coupling has inverted the bands.", "r²SCAN puts Cu's and Ag's filled d levels too high, so such a compound's gap is typically 0.6 to 1.1 eV too narrow, and can close.", "With spin–orbit coupling a gap in r²SCAN is usually too narrow, unless the bands are inverted, so it needn't be nearer the real one than the gap without."], "caution": "Some of these results are doubtful; see the notes after them.", "values": {"sites": {"La": {"Vzz_1e21_V_per_m2": 0.94, "asymmetry": 0.0, "isotope": "139La", "quadrupole_coupling_size_MHz": 4.68, "highest_NQR_line_MHz": 1.0}, "Bi": {"Vzz_1e21_V_per_m2": -15.1, "asymmetry": 0.0, "Vzz_axis": "along c", "isotope": "209Bi", "quadrupole_coupling_size_MHz": 154, "highest_NQR_line_MHz": 25.6}, "Cu": {"Vzz_1e21_V_per_m2": -2.27, "asymmetry": 0.25, "isotope": "63Cu", "quadrupole_coupling_size_MHz": 12.1, "highest_NQR_line_MHz": 6.09}, "O": {"Vzz_1e21_V_per_m2": -5.51, "asymmetry": 0.9, "isotope": "17O", "quadrupole_coupling_size_MHz": 3.41, "highest_NQR_line_MHz": 0.916}, "S1": {"Vzz_1e21_V_per_m2": -0.76, "asymmetry": 0.0, "isotope": "33S", "quadrupole_coupling_size_MHz": 1.27, "highest_NQR_line_MHz": 0.635}, "S2": {"Vzz_1e21_V_per_m2": -0.052, "asymmetry": 0.0, "isotope": "33S", "quadrupole_coupling_size_MHz": 0.087, "highest_NQR_line_MHz": 0.043}}}, "structure": {"cell": {"a": 3.924, "c": 8.579}, "sites": [["La", "1a", 0, 0, 0], ["Bi", "1b", 0.5, 0.5, 0.2965], ["Cu", "2c", 0.5, 0, 0.6567], ["O", "2c", 0.5, 0, 0.1614], ["S", "1a", 0, 0, 0.5071], ["S", "1b", 0.5, 0.5, 0.8286]], "relaxed_in": "r²SCAN", "starting_structure": "a calculated one from the Open Quantum Materials Database"}, "ground_state": {"method": "r²SCAN", "program": "dft", "energy_above_hull_meV_per_atom": 2, "magnetic_order": "none"}, "notes_on_the_results": {"notes": ["By Löwdin's projections, Bi's p orbital along the axis of Vzz holds 0.64 electrons, and the two across it 0.55 each on average. These counts move charge from anions to cations, so they compare only between sites with like neighbours, and to about 0.03 electron. In our tests an imbalance of under 0.2 electron followed the gradient poorly.", "Where the asymmetry is near 1, Vzz's sign and axis say little."]}, "run_times": {"this_property": ["r²SCAN single point with electric field gradients (8 atoms, 294 k-points, 800 eV cutoff): 33 s on 4 vCPUs (AMD EPYC).", "r²SCAN single point (8 atoms, 294 k-points): 17 s on 4 vCPUs (AMD EPYC).", "Together these used 3.3 vCPU-minutes."]}}